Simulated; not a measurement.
{"formula": "Ba2PaSbS6", "space_group": "P4/mmm", "property": "band gap", "method": {"name": "HSE06, without phonons or spin–orbit coupling, but for the values that name the coupling", "program": "dft", "known_error": "In our tests HSE06 closed several narrow gaps, of up to 0.3 eV, and an optical one of 0.75 eV. A zero can also be false where the real crystal has a lower symmetry."}, "notes": ["The calculation keeps the crystal's symmetry, so it could miss a gap that needs orbitals or charges to order, or atoms to pair.", "The remaining notes are on the crystal's structure and ground state.", "Few compounds of Pa have been made, so a missing competing phase is likelier than usual."], "caution": "The crystal's structure or ground state is in some doubt; see the notes after the results.", "structure": {"cell": {"a": 5.215, "c": 10.362}, "sites": [["Ba", "2g", 0, 0, 0.2837], ["Pa", "1c", 0.5, 0.5, 0], ["Sb", "1d", 0.5, 0.5, 0.5], ["S", "2e", 0, 0.5, 0.5], ["S", "2f", 0, 0.5, 0], ["S", "2h", 0.5, 0.5, 0.2463]], "relaxed_in": "r²SCAN+rVV10", "starting_structure": "a calculated one from the Alexandria database"}, "values": {"band_gap_eV": 0.0, "band_gap_with_spin_orbit_eV": 0.0}, "ground_state": {"method": "r²SCAN+rVV10", "program": "dft", "energy_above_hull_meV_per_atom": 87, "band_gap_eV": 0.0, "band_gap_with_spin_orbit_eV": 0.0, "magnetic_order": "none"}, "notes_on_the_results": {"notes": ["The valence and conduction bands overlap, by at least 0.03 eV.", "When HSE06 is made self-consistent with spin–orbit coupling, any gap is still under 0.05 eV.", "The remaining notes are on the crystal's structure and ground state.", "The ground state's bands, in r²SCAN+rVV10, touch or overlap only slightly, and that functional can close a real gap.", "Spin–orbit coupling takes the ground state's density of states at the Fermi level from 0.04 to 0.00 per eV per atom."]}, "run_times": {"this_property": ["HSE06 single point with band energies (10 atoms, 75 k-points, bands at 6 k-points): 3.5 min on 16 vCPUs (Intel Xeon).", "HSE06 single point (10 atoms, 75 k-points): 42 s on 16 vCPUs (Intel Xeon).", "HSE06+SOC single point with band energies, 3 runs (10 atoms, 75 k-points): from 6.0 min (bands at 3 k-points) to 18 min (bands at 9 k-points) on 32 vCPUs (Intel Xeon), summing to 36 min.", "Together these used 20 vCPU-hours."]}}